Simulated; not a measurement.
{"formula": "Pd5PtCu6", "space_group": "C2/m", "property": "electric field gradients and quadrupole couplings", "method": {"name": "r²SCAN", "program": "dft", "known_error": "In our tests on 74 crystals, 83 quadrupole couplings of various elements lay typically 10% from the measured ones, and within 25% four times in five, though small ones can be far off."}, "notes": ["Spin–orbit coupling is left out, which can move the gradients at and beside Pt. In our tests it moved some heavy elements' by next to nothing, and Bi's in Bi₂Se₃ by over half."], "caution": "Some of these results are doubtful; see the notes after them.", "values": {"sites": null}, "structure": {"cell": {"a": 4.691, "b": 8.125, "c": 8.586, "beta": 100.53}, "sites": [["Pd", "2a", 0, 0, 0], ["Pd", "4g", 0, 0.3331, 0], ["Pd", "4h", 0, 0.1667, 0.5], ["Pt", "2d", 0, 0.5, 0.5], ["Cu", "4i", 0.2527, 0, 0.7506], ["Cu", "8j", 0.2493, 0.3344, 0.7506]], "relaxed_in": "r²SCAN", "starting_structure": "a calculated one from the Alexandria database"}, "ground_state": {"method": "r²SCAN", "program": "dft", "energy_above_hull_meV_per_atom": 33, "magnetic_order": "none"}, "notes_on_the_results": {"notes": ["The gradients are for atoms at rest. Vzz is the tensor's principal value of largest size, in 10²¹ V/m², and η its asymmetry. A site's number counts its element's sites in the structure's order. None is given as a value, since a gradient at Pt didn't settle.", "The gradient at Pt didn't settle, since its Vzz of about +2.94 changes by 1.04 on a coarser mesh of k-points.", "Vzz at other sites: Pd1 +1.26, Pd2 +1.24, Pd3 +0.50, Cu1 −1.76, Cu2 −1.76. Vzz at Pd is unsure, since it changes much with the k-points.", "At another element's site that isn't called unsure, a coarser mesh of k-points may change the gradient by up to a quarter, or by 0.04 × 10²¹ V/m² where it is small.", "The remaining notes are on the crystal's structure and ground state.", "Another structure of this formula, one from Alexandria in space group Cmmm, lies 28 meV per atom below the crystal."]}, "run_times": {"this_property": ["r²SCAN single point with electric field gradients, 2 runs (12 atoms, 800 eV cutoff): 50 s (540 k-points) and 90 s (1,152 k-points) on 16 vCPUs (Intel Xeon)."]}}